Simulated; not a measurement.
{"material": "amorphous Hf₀.₆P₀.₄O₂.₂ on Si", "family": "amorphous insulators on silicon, germanium and other cubic channels", "design": {"channel": "Si", "host": "Hf", "guest": "P", "share": 0.4, "nitrogen": 0}, "what": "band alignment of amorphous Hf₀.₆P₀.₄O₂.₂ and Si(001), as the mean of 10 stacks", "method": "A stack is periodic, with two abrupt interfaces on Si(001), and has no native oxide, interlayer, hydrogen or fixed charge. The insulator has just enough extra anions to take the electrons of the faces' cut bonds. The insulator was melted and quenched between the faces by the learned potential PET-MAD, with every mass set to 25 u, under restraints that keep the channel whole, its back bonds free of anions, the anions apart and the film unpolarised. Then r²SCAN relaxed it for up to about eight steps at one k-point, with the channel's inner planes held, and lined up the two sides by the potentials at their atoms. The insulator's edges are medians over 6 cells of the glass alone, which PET-MAD quenched and r²SCAN relaxed. They are from PBE0 with 1/ε∞ of exact exchange, in one snapshot of PET-MAD's zero-point and 300 K vibrations. The channel's edges are HSE06's at r²SCAN's lattice, with the valence edge raised as spin–orbit coupling raises r²SCAN's. The code is our DFT code, but for the channel's lattice and spin–orbit shift and the glass's ε∞, which are VASP's. The optical permittivity is from r²SCAN in VASP.", "check_against_measurements": {"summary": "This method failed its check, against internal photoemission from one group on 12 channels and photoemission from seven groups on silicon. Between channels, a change in the insulator's conduction edge over the channel's valence edge was 0.68 eV off (root mean square), where 0.5 was allowed and predicting no change gives 0.70. A change of insulator was 0.69 eV off for electrons, against 0.64, and 0.87 for holes, against 0.92. Without silica, both were about twice as far off as predicting no change. Against internal photoemission, the conduction edges of insulators other than silica lay 0.5 eV too low on silicon, on average, and 0.5 eV too high on germanium. Barriers for holes were 0.7 eV too high on average, and Al₂O₃'s and HfO₂'s on silicon 0.9 to 2.3 eV too high. Nine of the alloy channels weren't compared, SiGe among them. The channel's gap, which the barrier for electrons subtracts, is unchecked, as are the density, the permittivity and the bonds.", "properties": {}}, "caveats": ["The potential feels no long-range field, and it sets where the ions near the interface end up, and so the interface's dipole. Melting eight pairs again in r²SCAN moved their mean barriers by up to 0.7 eV, and the standard errors leave that out.", "A stack has a gap if r²SCAN gives it over 0.3 eV at its one k-point. The others are averaged in, and the mean is unsound if they are the majority.", "By our own rule, a cell is partly crystallised if its cations' strongest Bragg peak is over half a perfect crystal's. Glassy ones have 0.15 to 0.4 of it, and some lie between.", "The hybrid's gaps of these glasses can miss those of real films by about 2 eV either way. Silica's is 9.9 eV against a measured 8.9 (Afanas'ev and Stesmans, 2000)."], "against_photoemission": "This very pair wasn't compared. In the check's HfO₂ on Si, the insulator's conduction edge over the channel's valence edge is 0.65 eV below the median of 3 series of measurements (whose values span 0.1 eV), and the barrier for holes is 1.12 eV above the median of 6 series of measurements (whose values span 0.6 eV). In the check's Hf₀.₇Si₀.₃O₂ on Si, the insulator's conduction edge over the channel's valence edge is 0.37 eV below the median of 2 series of measurements (whose values span 0.5 eV), and the barrier for holes is 1.20 eV above the median of 2 series of measurements (whose values span 0.6 eV). In the check's Hf₀.₉Si₀.₁O₂ on Si, the insulator's conduction edge over the channel's valence edge is 0.25 eV below one group's measured value, and the barrier for holes is 0.63 eV above one group's measured value. This design may miss by another amount.", "percent_of_stacks_with_a_gap": 60.0, "channel_gap_ev": 1.117, "values": {"electron_barrier_ev": 2.097, "hole_barrier_ev": 4.358, "insulator_gap_ev": 7.571, "density_g_cm3": 5.44, "optical_permittivity": 2.967}, "standard_errors_of_sampling": {"electron_barrier_ev": 0.215, "hole_barrier_ev": 0.214, "insulator_gap_ev": 0.106, "density_g_cm3": 0.113, "optical_permittivity": 0.047}, "standard_deviation_between_stacks_ev": 0.651, "with_the_glass_edges_from": {"r2scan": {"electron_barrier_ev": 1.345, "hole_barrier_ev": 2.775}, "hse06": {"electron_barrier_ev": 1.729, "hole_barrier_ev": 3.509}, "dielectric_dependent_pbe0_at_rest": {"electron_barrier_ev": 2.376, "hole_barrier_ev": 4.436}}, "partly_crystallised_but_counted_with_the_rest": {"stacks": "0 of 10", "cells_of_the_glass": "0 of 6"}, "definitions": "The barrier for holes is the channel's valence edge less the insulator's, and that for electrons is the insulator's conduction edge less the channel's. By our own rule, the glass's valence edge passes over one filled level for every 20 anions, which in oxides usually puts it 0.2 to 0.7 eV under the highest, and with nitrogen can put it further. Its conduction edge passes over up to as many empty levels that are spread over fewer than ten atoms.", "run_times": ["r²SCAN and HSE06 on the channel's crystal in our DFT code (8 atoms): 26 s on 16 vCPUs (Intel Xeon).", "melt, quench and vibrations of the glass with PET-MAD, 6 runs (96 atoms): 1,953 to 2,842 s each on 4 vCPUs (AMD EPYC).", "r²SCAN relaxation of the glass in our DFT code, 6 runs (96 atoms): 174 to 412 s each on 16 vCPUs (AMD EPYC, Intel Xeon).", "levels of the glass in our DFT code, once with HSE06 and twice with dielectric-dependent PBE0, 6 runs (96 atoms): 383 to 641 s each on 16 vCPUs (AMD EPYC, Intel Xeon).", "melt and quench of the insulator on the channel with PET-MAD, 10 runs (216 atoms): 699 to 1,502 s each on 16 vCPUs (AMD EPYC, Intel Xeon).", "r²SCAN relaxation of the stack in our DFT code, 10 runs (216 atoms): 139 to 702 s each on 16 vCPUs (AMD EPYC, Intel Xeon)."]}